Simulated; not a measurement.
{"formula": "Sc2Ir5SiB2", "space_group": "P4/mbm", "property": "Bader charges", "method": {"name": "r²SCAN, with Bader's analysis of the density", "program": "our DFT code", "known_error": "In our tests on over 100 crystals, our DFT code's and VASP's mean charges of an element differed by 0.01 e in the median, and by about 0.3 e at most, in perchlorates, where our DFT code's match a calculation with all the electrons."}, "notes": ["Sites are numbered by element in the order of the structure's list, and are given only where an element's atoms differ by 0.05 e or more.", "A Bader charge is not an oxidation state: in a salt it's usually smaller, and in an alloy it also counts how the atoms share the space.", "Our own script averages the atoms' charges, and gives any maximum of the density on a bond between two like atoms of a non-metal or metalloid to those atoms.", "Electrons between the atoms, as in an electride, count as an atom's unless the density has a maximum there.", "The values leave out spin–orbit coupling."], "structure": {"cell": {"a": 9.187, "c": 3.108}, "sites": [["Sc", "4g", 0.1753, 0.6753, 0], ["Ir", "2c", 0, 0.5, 0.5], ["Ir", "8j", 0.0704, 0.2123, 0.5], ["Si", "2a", 0, 0, 0], ["B", "4g", 0.3761, 0.8761, 0]], "relaxed_in": "r²SCAN", "starting_structure": "a measured one from the Crystallography Open Database"}, "values": {"mean_charges_e": {"Sc": 1.68, "Ir": -0.85, "Si": 0.86, "B": 0.01}, "charges_of_unlike_sites_e": {"Ir1": -0.74, "Ir2": -0.88}, "mean_basin_volumes_Å3": {"Sc": 9.2, "Ir": 17.8, "Si": 10.2, "B": 6.8}}, "ground_state": {"method": "r²SCAN", "program": "our DFT code", "energy_above_hull_meV_per_atom": 0, "magnetic_order": "none"}, "run_times": {"this_property": ["Our DFT code, r²SCAN single point with Bader charges (20 atoms, 320 k-points): 20 s on 16 vCPUs (AMD EPYC)."]}}